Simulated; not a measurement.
{"step": "CH3CH(CH3)OH* → CH3CH(CH3)O* + H*", "covered_by": "Cl*, 6 in the cell, or 5.9 a nm²", "face": "Ru(0001)", "about": "Part of a network of reactions for the thermal atomic layer deposition of Ru on itself. The slab was cut from the crystal at rev-vdW-DF2's lattice (a = 2.711, c = 4.276 Å), and is 6.4 Å thick, with its lowest 50% of atoms held. In rev-vdW-DF2's tests of this slab with Cl, CO and an adatom, a finer k-mesh than the energies' moved an energy of adsorption by up to 0.01 eV (0.5%), a wider cell (where the site was the same) by 0.01 eV (0.6%), and more held layers by 0.07 eV (3.3%), where the percentages are of those energies' mean size.", "method": "Plane-wave PAW DFT in our DFT code. rev-vdW-DF2 made the structures and vibrations, from starts that learned potentials proposed, and r²SCAN+rVV10, optB88-vdW and RPBE are single points on those structures. optB88-vdW is close kin to rev-vdW-DF2, so their agreement shows little. RPBE has no dispersion, so it binds large fragments too weakly, to the slab and to each other. A star marks what is adsorbed. Energies are electronic, with no zero-point energy unless they say so. PET-MAD ran with D3 dispersion. The slab is Ru64, with its lowest 32 atoms held, in a cell of 1.02 nm² by 25 Å, with a dipole correction. Its k-mesh is 2×2 shifted for structures and 3×3 shifted for energies, which are extrapolated from a Gaussian smearing of 0.2 eV. Each energy had a search for lower electronic states. rev-vdW-DF2's also tested for a magnet, and the other methods have spin only where it found one. In a bond or a structure the slab's atoms are marked (s) and the layer's (l), and z is from the slab's highest atom under the layer alone. Atoms count as bonded within 1.22 times the sum of their covalent radii plus 0.1 Å, and hollows of different stacking aren't told apart. Wavenumbers are with the slab held still, so by the reduced mass the stretch of a bond to one of its atoms is too low, by up to about half where that atom is much the lighter. The layer is held still too, so the stretch of a heavy atom's bond to one of its light atoms can be several times too low. The layer's copies are spectators, and whatever the equation names is added to them. Every structure has that same count, which stay whole on the slab but are arranged anew, and its energy is taken against the layer alone, as its own search arranged it, which needn't be the lowest way. What is added can squeeze the spectators into the rest of a small cell, which can cost more than on a wide face at this coverage. Only a metal atom that is added, bare or in a complex, may bond to spectators, and not if one of its ligands is their like. Any other bond to one counts as another species, and so as another step. Whether such a layer would form, or last at a process's temperature, isn't tested here. Each reactant and product is at its lowest found, in a cell of its own with the whole layer.", "the_layer_alone_in_rev-vdW-DF2": {"copies_by_their_bonds": {"Cl to 3 Ru": 4, "Cl to 2 Ru": 2}}, "search": "The learned potential PET-MAD began 18 scans and 40 guesses with the bonds half made, tried tops in 64 further arrangements of the spectators, and refined the lowest. DFT tried 3 of its lowest paths, and a lower one may exist. Moves between sites, of the spectators too, are taken to be faster than the step.", "known_errors": ["Against 15 barriers of small molecules on Ru, Rh, Ir and NiAl, derived from measurements (three are those of functionals that match molecular beams, one of them RPBE), the mean absolute error was 0.41 eV (46% of the mean size) in rev-vdW-DF2, 0.50 (55%) in r²SCAN+rVV10, 0.35 (39%) in optB88-vdW and 0.16 (18%) in RPBE. On average rev-vdW-DF2 put the 7 from the gas 0.56 eV (77%) too low, the 5 splittings on the surface 0.29 eV (31%) too low and the 3 recombinations 0.28 eV (22%) too high. In rev-vdW-DF2, 29 differences between them of over 0.2 eV (0.87 on average) were 58% off, and 86% had the right sign. So rev-vdW-DF2 missed our pass mark (0.2 eV and 25%, with differences under 50% off and 85% right in sign). RPBE met it. Trends between faces are barely tested. No measured case had a halogen, a precursor or a large ligand, or was on Mo or a silicide.", "That check is of clean faces. Among spectators only two values were checked, water's binding among O on Ru and CO's barrier to burning among O on Rh (with 0.44 of a layer, against the measured 0.5), and the mean absolute error was 0.18 eV (20% of the mean size) in rev-vdW-DF2, 0.33 (37%) in r²SCAN+rVV10, 0.18 (21%) in optB88-vdW and 0.27 (30%) in RPBE. These are too few for a pass.", "A lower arrangement may exist. A fragment that is no step's reactant has seldom had such a start.", "Of 161 random states and tops on covered faces, a search twice as long from another seed found one lower by over 0.1 eV for 29 (18%), by 1.12 eV at most, and only a higher one for 25. It found one for 1 of the 2 that had none.", "In 14 random cases with no spin in the narrower cells, VASP's r²SCAN+rVV10 gave the saddles' heights over their two ends within 0.008 eV of this program's on average (1.0% of their mean size), and 0.04 eV at worst."], "outcome": "The top is a saddle that was converged on DFT's forces, with a negative curvature along its mode. DFT relaxations from its two sides gave the structures before and after it. Those could stop at 0.05 eV/Å, so either may be a shelf and no true minimum.", "top_above_the_reactants_eV": {"covered": {"rev-vdW-DF2": 0.98, "r²SCAN+rVV10": 1.1, "optB88-vdW": 1.06, "RPBE": 1.1, "range": "0.12 eV, 11% of their mean size (0.12 eV without RPBE)"}, "clean": {"rev-vdW-DF2": 0.7, "r²SCAN+rVV10": 0.75, "optB88-vdW": 0.75, "RPBE": 0.87}}, "top_above_the_free_molecule_eV": {"covered": {"rev-vdW-DF2": 0.0, "r²SCAN+rVV10": -0.08, "optB88-vdW": -0.1, "RPBE": 1.18, "range": "1.28 eV, 376% of their mean size (0.10 eV without RPBE)", "signs": "differ, but only by RPBE's"}, "clean": {"rev-vdW-DF2": -0.22, "r²SCAN+rVV10": -0.36, "optB88-vdW": -0.22, "RPBE": 0.84}}, "rise_of_the_top_from_the_clean_face_eV": {"rev-vdW-DF2": 0.22, "r²SCAN+rVV10": 0.27, "optB88-vdW": 0.12, "RPBE": 0.33, "range": "0.21 eV, 89% of their mean size (0.15 eV without RPBE)", "signs": "agree"}, "rates": {"about": "By transition-state theory, at kT/h over the highest in free energy of the top and the two sides, with no tunnelling, diffusion or count of equivalent paths. Where two fragments meet, a constant is per site, and is to be multiplied by both coverages. The adsorbate's atoms vibrate harmonically on a rigid slab, with imaginary modes and those under 50 cm⁻¹ raised to that, which understates the entropy of what is loosely bound. They leave out the layer's own vibrations and the entropy of its arrangements. The products apart have no energy here, so no rise to them is counted.", "°C": [200, 300, 400], "forward": {"rev-vdW-DF2_zero_point_change_to_the_top_eV": -0.21, "rev-vdW-DF2_prefactor_over_the_top_at_300_°C_per_s": "3.5e+12", "log10_rate_constant_per_s": {"rev-vdW-DF2": [4.3, 5.8, 6.9], "r²SCAN+rVV10": [3.0, 4.7, 5.9], "optB88-vdW": [3.5, 5.1, 6.3], "RPBE": [3.0, 4.7, 5.9], "range": [1.3, 1.1, 1.0], "range_without_RPBE": [1.3, 1.1, 1.0]}}, "from_the_gas": {"about": "Of an ideal gas that is trapped at every collision, and then either leaves or takes this step, on 15 sites a nm². It assumes a free way to where the path begins, which may be a ready hole in the layer, so the real chance may be orders of magnitude lower.", "collisions_per_site_and_s_at_10_Pa": [10000.0, 9500.0, 8700.0], "log10_chance_per_collision_if_the_way_in_is_free": {"rev-vdW-DF2": [-3.0, -3.1, -3.2], "r²SCAN+rVV10": [-2.0, -2.3, -2.5], "optB88-vdW": [-1.9, -2.2, -2.4], "RPBE": [-15.4, -13.4, -11.9], "range": [13.5, 11.2, 9.5], "range_without_RPBE": [1.1, 0.9, 0.8]}}}, "in_rev-vdW-DF2": {"apart": {"CH3CH(CH3)OH*": "O to 1 Ru", "H*": "H to 3 Ru"}, "along_the_path": {"before": {"eV_against_the_top_on_the_structures_mesh": -0.99, "parting_O11–H12_Å": 0.98, "bonded": "O to 1 Ru"}, "top": {"eV_against_the_top_on_the_structures_mesh": 0.0, "parting_O11–H12_Å": 1.46, "bonded": "O to 1 Ru; H to 2 Ru"}, "after": {"eV_against_the_top_on_the_structures_mesh": -0.69, "parting_O11–H12_Å": 2.77, "bonded": "O to 2 Ru; H to 3 Ru"}}, "at_the_top": {"bonds_to_the_slab_Å": {"O11–Ru(s)": [2.08], "H12–Ru(s)": [1.95, 2.0]}, "own_bonds_Å": {"C1–C5": 1.52, "C5–C7": 1.52, "C5–O11": 1.45}, "bader_charge_e": -0.31, "bader_charges_e": {"C1": 0.03, "C5": 0.47, "C7": 0.03, "O11": -0.95}, "work_function_eV": {"the_layer_alone": 5.26, "with_it": 5.02}, "wavenumbers_cm-1": "1118i 58 76 114 126 158 208 239 289 382 408 517 581 812 889 902 920 1017 1071 1122 1150 1293 1314 1342 1359 1422 1427 1435 1449 2932 2939 2945 3008 3016 3017 3022", "to_the_nearest_spectators_Å": ["H6–Cl(l) 2.63", "H6–Cl(l) 2.71", "H8–Cl(l) 2.74"], "structure_Å": "C1 0.00 0.00 4.18; H2 -0.49 -0.46 5.06; H3 -0.71 0.71 3.73; H4 0.89 0.56 4.52; C5 0.41 -1.08 3.18; H6 -0.50 -1.60 2.83; C7 1.36 -2.10 3.77; H8 1.56 -2.91 3.06; H9 0.91 -2.55 4.67; H10 2.31 -1.63 4.05; O11 1.03 -0.40 2.07; H12 -0.05 0.11 1.23; Ru(s) 1.29 -0.78 0.04; Ru(s) -0.05 1.63 0.01; Cl(l) -2.91 -0.88 2.05; Cl(l) -1.34 -4.02 1.94; Cl(l) 4.08 -3.16 2.03"}}, "doubts": ["The barrier to getting through the layer from the gas has no estimate here, and may be what limits this step."], "run_times": ["a search for a fragment's layers with the learned potential PET-MAD (77 atoms): 969 s on 16 vCPUs (AMD EPYC).", "anneals by molecular dynamics, and relaxations with a learned potential, and not DFT (70 atoms): 92 s on one shared H100.", "relaxations with a learned potential, and not DFT (70 atoms): 1 s on one shared H100.", "rev-vdW-DF2 relaxation of a slab in our DFT code, 4 runs (70 atoms): 33 to 39 s each on 16 vCPUs (AMD EPYC).", "rev-vdW-DF2 single point on a slab in our DFT code, with a search for lower electronic states, 4 runs (70 to 82 atoms): 27 to 313 s each on 16 vCPUs (AMD EPYC, Intel Xeon).", "a search for a fragment's poses with the learned potential PET-MAD (76 atoms): 499 s on 16 vCPUs (AMD EPYC).", "a search for a step's saddles with the learned potential PET-MAD, 2 runs (76 to 82 atoms): 383 to 1,048 s each on 16 vCPUs (AMD EPYC, Intel Xeon).", "a search for a fragment's poses among spectators with the learned potential PET-MAD (82 atoms): 401 s on 16 vCPUs (AMD EPYC).", "rev-vdW-DF2 search for a saddle and its ends in our DFT code, with the learned potential PET-MAD choosing the steps (82 atoms): 1,191 s on 16 vCPUs (AMD EPYC).", "r²SCAN+rVV10 single point on a slab in our DFT code, with a search for lower electronic states, 2 runs (70 to 82 atoms): 141 to 203 s each on 16 vCPUs (AMD EPYC).", "optB88-vdW single point on a slab in our DFT code, with a search for lower electronic states, 2 runs (70 to 82 atoms): 41 to 107 s each on 16 vCPUs (AMD EPYC, Intel Xeon).", "RPBE single point on a slab in our DFT code, with a search for lower electronic states, 2 runs (70 to 82 atoms): 38 to 74 s each on 16 vCPUs (AMD EPYC).", "rev-vdW-DF2 force constants of an adsorbate by finite differences in our DFT code, 2 runs (82 atoms): 633 to 657 s each on 16 vCPUs (AMD EPYC)."]}